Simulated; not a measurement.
{"formula": "InGa3N4", "space_group": "P-43m", "property": "spin–orbit splittings at the band edges", "method": {"name": "r²SCAN with spin–orbit coupling", "program": "dft", "known_error": "In our tests on 11 semiconductors with no atom heavier than tellurium, r²SCAN's split-off energies were typically 5% under the measured ones (in Carrier and Wei, arXiv:cond-mat/0403409), while its gaps are usually too narrow, and its spin splittings have had only one test against measurement (Sakano et al., arXiv:1205.3005)."}, "notes": ["The bands, and so the gap, were made self-consistent with spin–orbit coupling, with no atom moved.", "The remaining notes are on the crystal's structure and ground state.", "The gap in r²SCAN is typically 20 to 30% too narrow, by our tests."], "structure": {"cell": {"a": 4.623}, "sites": [["In", "1a", 0, 0, 0], ["Ga", "3c", 0, 0.5, 0.5], ["N", "4e", 0.2645, 0.2645, 0.2645]], "relaxed_in": "r²SCAN", "starting_structure": "a calculated one from the Alexandria database"}, "values": {"r²SCAN_gap_without_the_coupling_eV": 1.37, "r²SCAN_gap_with_the_coupling_eV": 1.36, "valence_top_at": "Γ", "conduction_bottom_at": "Γ", "valence_split_off_energy_eV": 0.023, "valence_spin_splitting_meV": 0, "conduction_spin_splitting_meV": 0, "conduction_spin_splitting_coefficient_α_eV_Å": "under 0.05"}, "measured": ["Measured on In0.25Ga0.75N (alloy, wurtzite, P63mc): band gap 2.71 eV (film, spectroscopic ellipsometry).", "Measured on InGa3N4 (alloy, P63mc): band gap 2.55 eV (film, 105 nm, 295 K, optical transmission)."], "ground_state": {"method": "r²SCAN", "program": "dft", "energy_above_hull_meV_per_atom": 55, "magnetic_order": "none"}, "notes_on_the_results": {"notes": ["Without the coupling, the valence edge at Γ is a threefold level. With it, the edge there is fourfold, counting spins, and a twofold level lies 23 meV lower, which is the split-off energy.", "Without the coupling, the conduction edge isn't a threefold level that lies clear of the other bands, so it gets no split-off energy.", "Spins at the valence edge: the band's two branches lie within 1 meV of each other. At Γ the level is fourfold, or nearly, so no one linear coefficient describes it.", "Spins at the conduction edge: the band's two branches lie within 1 meV of each other. Near Γ they have no splitting that is linear in k, or one with a coefficient under 0.05 eV Å."]}, "run_times": {"this_property": ["r²SCAN+SOC single point with band energies (8 atoms, 5×5×5 k-mesh, with a search for the band edges over many further k-points): 9 s on 16 vCPUs (AMD EPYC)."]}}